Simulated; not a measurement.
{"formula": "Ta2RhS6", "space_group": "C2/m", "property": "Bader charges", "method": {"name": "r²SCAN+rVV10, with Bader's analysis of the density", "program": "our DFT code", "known_error": "In our tests on over 100 crystals, our DFT code's and VASP's mean charges of an element differed by 0.01 e in the median, and by about 0.3 e at most, in perchlorates, where our DFT code's match a calculation with all the electrons."}, "notes": ["Sites are numbered by element in the order of the structure's list, and are given only where an element's atoms differ by 0.05 e or more.", "A Bader charge is not an oxidation state: in a salt it's usually smaller, and in an alloy it also counts how the atoms share the space.", "Our own script averages the atoms' charges, and gives any maximum of the density on a bond between two like atoms of a non-metal or metalloid to those atoms.", "Electrons between the atoms, as in an electride, count as an atom's unless the density has a maximum there.", "The values leave out spin–orbit coupling."], "values": {"mean_charges_e": {"Rh": 0.32, "Ta": 2.07, "S": -0.74}, "charges_of_unlike_sites_e": {"S1": -0.69, "S2": -0.71, "S3": -0.83}, "mean_basin_volumes_Å3": {"Rh": 16.8, "Ta": 11.6, "S": 22.2}}, "structure": {"cell": {"a": 12.036, "b": 3.21, "c": 9.996, "beta": 116.43}, "sites": [["Rh", "2a", 0, 0, 0], ["Ta", "4i", 0.3167, 0, 0.7078], ["S", "4i", 0.0103, 0, 0.2372], ["S", "4i", 0.2147, 0, 0.125], ["S", "4i", 0.3397, 0, 0.4603]], "relaxed_in": "r²SCAN+rVV10", "starting_structure": "a calculated one from the Alexandria database"}, "ground_state": {"method": "r²SCAN+rVV10", "program": "our DFT code", "energy_above_hull_meV_per_atom": 63, "magnetic_order": "none"}, "run_times": {"this_property": ["Our DFT code, r²SCAN+rVV10 single point with Bader charges (9 atoms, 525 k-points): 16 s on 16 vCPUs (AMD EPYC)."]}}